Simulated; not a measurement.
{"property": "adsorption energy", "adsorbate": "MgCp2", "adsorbate_name": "bis(cyclopentadienyl)magnesium", "adsorbate_formula": "C10H10Mg", "surface": "bare TiN(100)", "series": ["Adsorption of the compounds MCp2 on bare TiN(100), changing the central atom M", "Adsorption of MgCp2 on the metals, nitrides and oxides that meet in selective deposition, changing the surface"], "definition": "The energy of the slab with one adsorbate, less those of the relaxed clean slab and the free adsorbate, so that a negative one means binding. It has no zero-point, thermal or spin–orbit term.", "method": "Plane-wave PAW DFT, with a dipole correction and Gaussian smearing of 0.2 eV, extrapolated to none. r²SCAN+rVV10 relaxed the slabs at a cutoff of 570 eV with a shifted 2×2 mesh, and their energies are single points with a Γ-centred 3×3 mesh. rev-vdW-DF2 and vdW-DF2 each relaxed the lowest structure and its references again, with no search of its own (so a looser form may be lower in it) and with the slab scaled to its own lattice, at 510 eV (570 for vdW-DF2). The free adsorbate is in a box, at Γ with 0.01 eV of smearing, relaxed from a conformer that the learned potential OrbMol chose. The DFT code's cutoffs are the middle of a smooth edge, and its single points have its search for lower electronic states. The slab's runs have no spin.", "slab": "The slab was cut from the bulk crystal, with 4 atomic layers. The lowest 2 are held at the bulk's places. Its cell has 52 Ti and 52 N, and one adsorbate on one side, which is 0.86 per nm².", "search": "The learned potential PET-MAD with D3 and another learned potential proposed poses from 240 starts and 48 further moves. DFT took a few steps in 14 trials, and went on to relax 4. The search was for the whole molecule, and didn't look for its reactions, whose products may lie much lower. A further search with PET-MAD, from 80 more starts, let the molecule's ligands slip on its metal, and DFT's trials include its best whole poses. Starts were put in contact, so a barrier may lie between the gas and a structure here.", "known_errors": "Against 5 measured energies of small molecules on RuO₂, IrO₂ and TiN, r²SCAN+rVV10 failed our check. It missed them by 0.47 eV on average (41% of their mean), mostly binding too strongly. The other methods' errors in the energies were 31% in rev-vdW-DF2, 17% in vdW-DF2 and 36% in RPBE. None of those adsorbates had Mg. Against the RPA on its own structures, on Cu, Ru, Mo and TiN, r²SCAN+rVV10 bound molecules more strongly by 0.42 eV on average (44%, in 38 cases), and atoms and radicals by 0.45 eV (12%, in 17). rev-vdW-DF2 did so by 21% and 13%. In 70 random cases, two searches that were at least as thorough as this one differed by over 0.05 eV in five (by up to 1.2 eV, or about 50%), and in a sixth only one of them found a minimum with the molecule whole. So a lower structure is missed in a few per cent or more. In 25 cases, 1.3 to 2 times the area moved the energy by 0.02 eV on average (1%), and 0.19 at most. On ten metallic faces two more held layers moved CO's and O's energies by 0.06 eV on average (2%), and by 0.13 at most. ", "notes": ["A ligand has slipped or loosened, so that 6 of the molecule's 10 Mg–C bonds are still near a normal length."], "doubts": ["Some of these results are doubtful; see the notes after them."], "adsorption_energy_eV": {"r²SCAN+rVV10": -1.07, "rev-vdW-DF2": -0.88, "vdW-DF2": -0.63}, "agreement": "The 3 functionals agree on the sign. They span 0.44 eV, or 41% of r²SCAN+rVV10's value.", "in_r²SCAN+rVV10": {"geometry": {"about": "A bond here is a distance within 0.4 Å of the sum of two covalent radii, or 0.3 Å with H.", "binding": "Its Mg is bonded to 1 N of the surface; 1 of its C is bonded to 1 Ti of the surface. Within the adsorbate 3 Mg–C bonds opened.", "bonds_to_the_surface": {"adsorbate Mg (which had bonds to 10 C) to surface N (which had bonds to 5 Ti)": {"ang": [2.08], "bond_index_ICOBI": [0.21]}, "adsorbate C (which had bonds to 2 C, 1 H and 1 Mg) to surface Ti (which had 5 N among its neighbours)": {"ang": [2.73], "bond_index_ICOBI": [0.1]}}, "height_of_its_lowest_Mg_over_the_outermost_N_and_Ti_ang": 2.28, "its_most_changed_bonds_free_and_adsorbed_ang": {"Mg–C": [[2.322, 4.327], [2.322, 3.856], [2.322, 3.598], [2.322, 2.616]], "C–C": [[1.418, 1.396], [1.418, 1.44], [1.418, 1.397], [1.418, 1.411]]}, "largest_move_in_the_slab_but_for_H_ang": {"N": 0.14}, "shortest_distance_to_its_periodic_images_ang": 3.31}, "parts_of_the_energy_eV": {"straining_the_slab": 0.31, "straining_the_adsorbate": 2.02, "between_its_periodic_images_without_the_slab": -0.03, "joining_the_two_in_those_shapes": -3.37}, "rVV10's_term_within_the_whole_eV": -0.79, "bader_charges_e": {"net_on_the_adsorbate's_atoms": 0.08, "at_its_closest_bonds_before_and_after": {"adsorbate Mg (which had bonds to 10 C)": [1.71, 1.69], "surface N (which had bonds to 5 Ti)": [-1.78, -2.02], "adsorbate C (which had bonds to 2 C, 1 H and 1 Mg)": [-0.2, -0.13], "surface Ti (which had 5 N among its neighbours)": [1.84, 1.86]}}, "dipole_of_the_free_adsorbate_debye": 0.0, "work_function_clean_and_covered_eV": [2.78, 3.02], "d_band_centre_of_the_clean_site_from_the_fermi_level_eV": {"Ti": 0.83}, "other_relaxed_structures": [{"binding": "Its C is near enough to the surface's Ti for a long or partial bond.", "closest_bonds": ["adsorbate C (which had bonds to 2 C, 1 H and 1 Mg) to surface Ti (which had 5 N among its neighbours), 2.96 Å"], "energy_from_the_same_zero_eV": -0.82}], "structure": {"about": "In Å, from the slab's nearest atom, with z along the outward normal.", "cell_ang": [[10.77, 0.0, 0.0], [0.0, 10.77, 0.0], [0.0, 0.0, 27.0]], "adsorbate": ["Mg 0.07 -0.12 2.07", "C 4.03 -1.83 2.38", "C 3.61 -0.51 2.57", "C 2.22 -0.52 2.87", "C 1.81 -1.90 2.88", "C 2.91 -2.69 2.54", "H 5.06 -2.16 2.25", "H 4.24 0.36 2.58", "H 1.78 0.28 3.46", "H 0.86 -2.29 3.23", "H 2.93 -3.77 2.52", "C -0.73 1.15 3.92", "C -1.66 1.31 2.87", "C -2.24 0.04 2.60", "C -1.67 -0.90 3.50", "C -0.74 -0.21 4.32", "H -0.13 1.93 4.36", "H -1.91 2.24 2.38", "H -3.09 -0.16 1.95", "H -1.92 -1.95 3.56", "H -0.13 -0.65 5.09"], "nearest_atoms_of_the_slab": ["N 0.00 0.00 0.00", "Ti -2.13 -0.41 -0.25", "N -4.16 -0.82 -0.13", "N -2.51 1.68 -0.18", "N 4.97 -3.32 -0.17", "Ti 4.54 -1.24 -0.23", "Ti 2.90 -3.70 -0.26", "N 4.14 0.86 -0.17", "N 2.47 -1.65 -0.24", "Ti -0.43 2.12 -0.28", "Ti -4.59 1.26 -0.30", "Ti 0.42 -2.12 -0.29", "Ti 2.12 0.42 -0.26", "Ti -2.92 3.74 -0.30", "Ti 7.03 -2.90 -0.30", "N -0.85 4.15 -0.13", "N 3.30 -5.79 -0.13", "N 0.81 -4.14 -0.14", "N -1.67 -2.49 -0.13", "N 1.65 2.50 -0.13", "Ti 3.71 2.92 -0.29"]}}, "as_the_other_functionals_relaxed_it": {"rev-vdW-DF2": {"lattice_longer_by_percent": 0.1, "bond_from_its_Mg_to_N_ang": 2.09}, "vdW-DF2": {"lattice_longer_by_percent": 2.5, "binding": "Its Mg is bonded to 1 N of the surface. Within the adsorbate 3 Mg–C bonds opened.", "bond_from_its_Mg_to_N_ang": 2.13}}, "orbital_levels_from_the_vacuum_eV": {"about": "An empty level within 1.2 eV of the vacuum is left out.", "r²SCAN+rVV10": {"free_adsorbate": {"highest_filled": -5.53}}}, "notes_on_the_results": {"doubts": ["It counts as whole, but has 3 Mg–C bonds stretched by over 18%, and so has gone part of the way to a reaction."]}, "runs_below": "They are those on the slab with its adsorbate, and any that ran out of memory. The references' had like inputs, and are left out with their warnings. The first steps were stopped after six on purpose, which the DFT code can call a failure.", "run_times": ["relaxations with a learned potential, and not DFT (125 atoms): 49 s on one shared H100.", "search for poses with the learned potential PET-MAD-S 1.6.0 and D3, 2 runs (125 atoms): 1,089 to 1,318 s each on 16 vCPUs (AMD EPYC).", "r²SCAN+rVV10 first steps from several poses in the DFT code, 4 runs (125 atoms): 768 to 2,784 s each on 8 vCPUs (AMD EPYC, Intel Xeon).", "r²SCAN+rVV10 relaxation, 4 runs (125 atoms): 359 to 1,610 s each on 8 vCPUs (AMD EPYC).", "r²SCAN+rVV10 single point, 2 runs (125 atoms): 315 to 563 s each on 16 vCPUs (AMD EPYC).", "run in the DFT code that needed more memory: 362 s on 8 vCPUs (AMD EPYC).", "rev-vdW-DF2 relaxation (125 atoms): 1,675 s on 8 vCPUs (Intel Xeon).", "rev-vdW-DF2 single point (125 atoms): 161 s on 16 vCPUs (Intel Xeon).", "vdW-DF2 relaxation (125 atoms): 1,050 s on 8 vCPUs (AMD EPYC).", "vdW-DF2 single point (125 atoms): 122 s on 16 vCPUs (AMD EPYC)."]}